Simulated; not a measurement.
{"formula": "YNi3", "space_group": "R-3m", "property": "magnetocrystalline anisotropy and orbital moments", "method": {"name": "r²SCAN with spin–orbit coupling, in the projected form, by second variation, summed by tetrahedra, without the spins' canting", "program": "dft", "known_error": "On 20 ferromagnetic metals in our tests, given their measured structures and orders, it had the measured easy direction for 16 and the anisotropy constant within a factor of two for 10, but another order can reverse its sign. r²SCAN has no unique form for spins that can tilt. On 60 random magnets with small cells, in the DFT code but with smearing, older PAW data and coarser k-meshes, the spin–orbit part in its multicollinear form, which we trust less, differed from the projected form's by a median of 21%, and had the other sign for 6."}, "notes": ["The anisotropy is for 0 K, and includes the dipolar energy. We haven't tested the orbital moments against measurements.", "An element's sites are numbered as they come in the structure."], "caution": "The crystal's structure or ground state is in some doubt; see the notes after the results.", "structure": {"cell": {"a": 4.931, "c": 24.136}, "sites": [["Y", "3a", 0, 0, 0], ["Y", "6c", 0, 0, 0.1387], ["Ni", "3b", 0, 0, 0.5], ["Ni", "6c", 0, 0, 0.3332], ["Ni", "18h", 0.1662, 0.8338, 0.2522]], "relaxed_in": "r²SCAN", "starting_structure": "a measured one from the Crystallography Open Database"}, "values": {"anisotropy_constant_MJ_per_m3": -0.27, "anisotropy_energy_meV_per_magnetic_atom": -0.035, "easy_plane_at_right_angles_to": "c", "direction_is_clear_of_the_k_point_error": true, "spin_magnetisation_T": 0.14, "orbital_moments_μB": {"spins along c": {"Y1": -0.005, "Y2": -0.002, "Ni1": 0.007, "Ni2": 0.02, "Ni3": 0.02}, "spins along a": {"Y1": -0.004, "Y2": -0.003, "Ni1": 0.007, "Ni2": 0.031, "Ni3": 0.022}}}, "measured": ["Measured: saturation moment per atom 0.03 μB (magnetic measurement).", "Measured: saturation moment per atom 0.04 μB."], "ground_state": {"method": "r²SCAN", "program": "dft", "energy_above_hull_meV_per_atom": 0, "magnetic_order": "ferromagnetic"}, "notes_on_the_results": {"notes": ["Spin–orbit coupling is added to the collinear state by second variation. In r²SCAN the spin moments within atomic spheres are Y1 −0.06, Y2 −0.06, Ni1 0.13, Ni2 0.39, Ni3 0.30 μB.", "The spins lie in the plane at right angles to c. Along c they cost 0.0354 meV per magnetic atom more, so K = −0.268 MJ/m³, to within about 0.044 from the k-points and how they are summed.", "In meV per magnetic atom, the energy along a less that along c is made of −0.0238 from spin–orbit coupling in second variation with smearing, −0.0117 from removing the smearing and +0.0001 from the dipolar fields between the atoms (without a sample's shape). Half the change in each element's spin–orbit energy is Y +0.0019, Ni −0.0252. That splits what two elements cause together equally between them, and would add up to the first part if second order were exact.", "Orbital moments are means over a site's atoms, projected on orthogonalised (Löwdin) atomic orbitals, in second variation, and positive where parallel to the atom's spin.", "The anisotropy field 2|K|/M would be 4.9 T, but no field, magnetic hardness or energy product is given as a value where μ₀M is under 0.2 T.", "The dipolar part is summed over the spin density of the run without spin–orbit coupling. It leaves out each atom's field on itself, taking an atom to be all the points that lie nearest to it. With touching spheres as the atoms, it would be +0.0002 meV per magnetic atom, in place of +0.0001.", "In its projected form, r²SCAN sees the spin density only along the direction that is being tested, so a tilt of the spins away from that direction has no exchange field. Symmetry lets the spins cant when they lie along some of these directions. The projected form leaves out the energy of that canting, which can exceed the whole anisotropy, and reverse its sign.", "The finest k-mesh has 2,048 points. The directions' energies are summed on it by tetrahedra, which have no smearing but converge more slowly with the k-mesh. The density, the spin and orbital moments and the elements' shares have a Gaussian smearing of 0.1 eV. The PAW data and the cutoff, of 528 eV, are the defaults of the DFT code.", "The remaining notes are on the crystal's structure and ground state.", "DFT often gives a metal weak moments that the real one lacks, so this one's may not be real."]}, "run_times": {"this_property": ["r²SCAN single point (12 atoms, 256 k-points, spin-polarised): 53 s on 4 vCPUs (Intel Xeon).", "NumPy and SciPy, dipolar sum over the spin density: 12 s on 4 vCPUs (Intel Xeon).", "r²SCAN single point with force-theorem magnetic anisotropy, continued from the converged state (12 atoms, 256 k-points, 2,048-point k-mesh for the non-self-consistent bands, spin-polarised): 8.4 min on 4 vCPUs (Intel Xeon).", "Together these used 38 vCPU-minutes."]}}